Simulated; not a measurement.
{"formula": "Sr2MgPd4Si3", "space_group": "P-4m2", "property": "relaxed structure and formation energy", "method": {"name": "r²SCAN", "program": "dft", "known_error": "On alloys and other crystals with few anions or none in our tests, it missed measured formation enthalpies by 0.05 eV per atom and volumes by 1.5% on average. Its competing phases and elements may have used any of our builds. Put on one zero, their energies agreed within 0.13 meV per atom in nine of ten, but about one magnetic run in fifty ended in another state."}, "notes": ["A learned potential took the relaxation's first steps, and DFT finished it. No distortion of lower symmetry was looked for, except any that an order of spins or orbitals brings, so the crystal may be unstable against one.", "The hull is built from a list of measured and predicted phases of these elements, in the same method. Most of those were relaxed by a learned potential and then loosely by DFT, which in a few left the potential's cell as it was.", "In our tests the cohesive energies of 22 transition metals missed by 0.4 eV per atom on average, and a compound carries its elements' errors in proportion.", "The states at the Fermi level are averaged over about 0.1 eV.", "A label such as Pd1 counts that element's sites, in the structure's order.", "Our list of phases has no other structure of this formula, so none was compared."], "structure": {"cell": {"a": 4.341, "c": 10.163}, "sites": [["Sr", "2g", 0, 0.5, 0.255], ["Mg", "1a", 0, 0, 0], ["Pd", "1c", 0.5, 0.5, 0.5], ["Pd", "1d", 0, 0, 0.5], ["Pd", "2g", 0, 0.5, 0.8604], ["Si", "1b", 0.5, 0.5, 0], ["Si", "2g", 0, 0.5, 0.6182]], "relaxed_in": "r²SCAN", "before_relaxation": {"source": "a calculated one from the Alexandria database", "space_group": "P-4m2", "cell": {"a": 4.381, "c": 10.168}, "sites": [["Sr", "2g", 0, 0.5, 0.2551], ["Mg", "1a", 0, 0, 0], ["Pd", "1c", 0.5, 0.5, 0.5], ["Pd", "1d", 0, 0, 0.5], ["Pd", "2g", 0, 0.5, 0.8605], ["Si", "1b", 0.5, 0.5, 0], ["Si", "2g", 0, 0.5, 0.6172]]}}, "values": {"formation_energy_eV_per_atom": -0.734, "energy_above_hull_meV_per_atom": 33, "cohesive_energy_eV_per_atom": 4.3, "band_gap_eV": 0.0, "states_at_fermi_level_per_eV_per_atom": 0.52, "unenhanced_sommerfeld_coefficient_mJ_per_K2_per_mol_of_atoms": 1.23, "density_g_per_cm3": 6.15, "volume_Å3_per_atom": 19.15, "magnetic_order": "none", "dimensions_of_bonding": 3, "is_polar": false, "nearest_neighbours_Å": {"Pd–Si": 2.46, "Mg–Pd": 2.59, "Sr–Pd": 3.29}, "neighbours": {"Sr": "8 Pd (4 at 3.29 and 4 at 3.30 Å), 6 Si (4 at 3.33 and 2 at 3.38 Å) and 2 Mg at 3.38 Å [1 more Si at 3.69 Å]", "Mg": "4 Pd at 2.59 Å, 4 Si at 3.07 Å and 4 Sr at 3.38 Å [distorted cuboctahedron]", "Pd1 and Pd2": "4 Si at 2.48 Å, 4 Pd at 3.07 Å and 4 Sr at 3.30 Å", "Pd3": "3 Si (1 at 2.46 and 2 at 2.59 Å), 2 Mg at 2.59 Å and 4 Sr at 3.29 Å", "Si1": "4 Pd at 2.59 Å, 4 Mg at 3.07 Å and 4 Sr at 3.38 Å [distorted cuboctahedron]", "Si2": "5 Pd (1 at 2.46 and 4 at 2.48 Å) and 4 Sr at 3.33 Å [1 more Sr at 3.69 Å]"}, "shortest_distances_of_other_pairs_Å": {"Si–Si": 3.9}, "lowest_mixture_of_other_formulas": [{"formula": "SrPd2Si2", "space_group": "I4/mmm", "share_of_atoms": 0.5, "formation_energy_eV_per_atom": -0.763, "structure_is_from": "the Materials Project"}, {"formula": "SrPdSi", "space_group": "P2_13", "share_of_atoms": 0.3, "formation_energy_eV_per_atom": -0.807, "structure_is_from": "the Materials Project"}, {"formula": "MgPd", "space_group": "Pm-3m", "share_of_atoms": 0.2, "formation_energy_eV_per_atom": -0.717, "structure_is_from": "the Materials Project"}], "energy_above_that_mixture_meV_per_atom": 33}, "notes_on_the_results": {"notes": ["The formation energy is relative to fcc Sr (ferromagnetic in r²SCAN, unlike the real metal; the moments lower that metal by about 8 meV per Sr atom), hcp Mg, fcc Pd (ferromagnetic in r²SCAN, unlike the real metal; the moments lower that metal by about 10 meV per Pd atom) and diamond Si.", "No lower state came from starting with parallel spins."]}, "run_times": {"relaxation_and_ground_state": ["The learned potential PET-MAD, first guess at the structure, which DFT may not use (10 atoms): 11 s on 4 vCPUs (AMD EPYC).", "r²SCAN single point, 5 runs (10 atoms): from 12 s (192 k-points, light settings) to 27 s (486 k-points) on 4 vCPUs (AMD EPYC), summing to 1.7 min.", "r²SCAN relaxation (10 atoms, 196 k-points, 5 steps): 28 s on 4 vCPUs (AMD EPYC).", "r²SCAN relaxation (10 atoms, 486 k-points, 5 steps): 18 s on 16 vCPUs (AMD EPYC).", "r²SCAN single point with band energies (10 atoms, 256 k-points, bands at 126 k-points): 18 s on 16 vCPUs (AMD EPYC).", "Together these used 19 vCPU-minutes."]}}